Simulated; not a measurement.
{"formula": "PdAgZn2", "space_group": "Fm-3m", "property": "optical response and colour of a metal", "method": {"name": "r²SCAN", "program": "dft", "known_error": "In our tests on 21 metals, its reflectance near 633 nm missed the measured one by 4 percentage points in the median, but by 19 to 28 in copper, TiN and AuAl₂, and in an earlier test by 38 in VN."}, "notes": ["The spectrum is that of independent particles, without local fields or spin–orbit coupling. The free electrons' damping isn't calculated, but taken as 0.1 eV. The transitions between bands are smeared by 0.1 eV, and their lifetimes, which would smooth peaks and dips, are left out.", "A reflectance is a flat surface's at normal incidence, and the colour is that of its mirror reflection in daylight. They and ε are means over polarisations. The film is free-standing and has that mean ε, and the sunlight is AM1.5G. The sphere is far smaller than the wavelength, and a value for a range is a mean over photon energy.", "r²SCAN puts the filled d bands of Ag too high, so any transitions from them begin too low, in a true metal by some tenths of an eV.", "The lowest plasmon is taken as the first energy at which ε₁ rises through zero with an ε₂ under 2, or under 5 if that zero is sharp."], "structure": {"cell": {"a": 6.166}, "sites": [["Pd", "4a", 0, 0, 0], ["Ag", "4b", 0.5, 0.5, 0.5], ["Zn", "8c", 0.25, 0.25, 0.25]], "relaxed_in": "r²SCAN", "starting_structure": "a calculated one from the Alexandria database"}, "values": {"unscreened_plasma_energy_of_free_electrons_eV": 9.01, "lowest_plasmon_eV": null, "interband_onset_eV": null, "reflectance_percent": {"450 nm": 39, "550 nm": 92, "633 nm": 95, "650 nm": 96}, "permittivity_at_633_nm": {"ε1": -15, "ε2": 1.5}, "interband_ε2": {"0.5 eV": 11, "0.75 eV": 3.5, "1 eV": 1.9, "1.25 eV": 1.2, "1.5 eV": 0.7, "2 eV": 0.38, "3 eV": 3.9, "5 eV": 5.1}, "plasmonic_quality_−ε1/ε2_at_633_nm": 10, "colour_CIELAB": {"L*": 95, "a*": -9, "b*": 40, "C*": 41}, "sunlight_absorbed_by_an_opaque_piece_percent": 15, "daylight_through_a_10_nm_film_percent": 67, "absorption_of_a_small_sphere_in_water_um2_per_um3": {"400 to 700 nm": 43, "700 to 1350 nm": 0.53}, "mean_interband_ε2_from_800_to_2500_nm": 2.7}, "ground_state": {"method": "r²SCAN", "program": "dft", "energy_above_hull_meV_per_atom": 34, "magnetic_order": "none"}, "notes_on_the_results": {"notes": ["The mean ε₁ first rises through zero at 3.03 eV, but with an ε₂ of 4.3 that is too damped to count as a plasmon. With such a loss a zero counts only if its width is under a fifth of its energy, and this one's width is 1.45 eV. The mean ε has no plasmon up to 24 eV.", "Up to 8 eV, the mean ε₂ of the transitions between bands has a local peak of 8.8 at 3.9 eV. It is already over 1 at 0.3 eV, the lowest energy that is looked at, so no onset is given. But it falls under 1 higher up. Counting only energies below 5 eV, it stays there longest from 1.34 eV, and that stretch ends at 2.42 eV.", "Between 0.5 and 5 eV, a small sphere of it in water absorbs with its most prominent peak at 2.51 eV, where its cross-section for each volume is 128 μm² per μm³ and ε is −3.9 + 2.0i. The sphere's plasmon needs ε₁ near −3.5 and a small ε₂."]}, "run_times": {"this_property": ["r²SCAN single point with independent-particle optics (4 atoms, 1,024 k-points, 56 bands, k·p interpolation between the k-points): 25 s on 4 vCPUs (Intel Xeon)."]}}